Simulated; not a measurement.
{"subject": "Segregation of C as an interstitial to the coincidence interface of Si-terminated NiSi2(111) with Ti-terminated TiN(111)", "series": ["Guests as interstitials at the coincidence interface of Si-terminated NiSi2(111) with Ti-terminated TiN(111), in which the guest changes", "C as an interstitial at the interfaces of NiSi2 (fluorite), in which the other material or the faces that meet changes"], "method": "Plane-wave PAW r²SCAN, at a cutoff of 510 eV, with no spin–orbit coupling, zero-point energy or entropy. The periodic cell has 189 sites and one guest for every 0.88 nm² of the interface, 10.1 Å from its images. Its size is fixed, and its second interface, whose atoms are held, is 16.0 Å away across the NiSi2. The learned potential PET-MAD proposed forms at the interface from 66 starts. r²SCAN relaxed 7 of those forms, mostly the likeliest to be lowest. The perfect crystal, in a cell of 96 sites, was searched likewise. Throughout, the perfect crystal included, the guest is an added atom. It may prefer another sort of site, which isn't compared here. A guest beside a vacancy wasn't tried, and a large one may lie lower there. Nor was it tried on the sites of the TiN or inside that, where it may lie lower. Relaxations ran to 0.015 eV/Å, looser than the program's default, on 4 k-points with a Gaussian smearing of 0.25 eV. Each energy is a single point on 27 k-points, at a smearing of 0.15 eV, with a search for lower electronic states, extrapolated to no smearing. In those the program solves a few k-points and interpolates to the rest, which isn't its default, and the search's trials take a coarser mesh. The other cells' meshes are about as dense. The other methods are such single points on r²SCAN's lowest structures, scaled to their own volume of NiSi2: PBEsol (480 eV, lengths × 1.0007) and RPBE (480 eV, lengths × 1.0174). Neighbours are an element's atoms up to 1.25 times as far as its nearest. A segregation energy is a form's energy less that of the guest's lowest form in the perfect crystal, so a negative one means that the interface binds it. Whether the guest would dissolve or precipitate isn't tested.", "known_errors": "In our tests on 6 cases at interfaces, twice the area moved the lowest segregation energy by 0.04 eV on average (8% of the mean size, and at most 0.11 eV), and the change in the work of separation by 0.07 eV on average (8% of the mean size, and at most 0.18 eV). Harder searches on other potentials found a form over 0.05 eV lower, in the bulk or at the interface, in none of 20 random cases, and on the faces in 4 of 20. None of those tests had a compound wire or SiO2. An added guest in a conducting compound has many forms. ", "lab_check": "Too few measurements could be compared to pass or fail our segregation energies at interfaces. Against the only one, a loosely measured enthalpy at Al's interface with Al₂O₃, r²SCAN bound the guest too weakly, by 57% of the measured size.", "clean_interface": {"method": "r²SCAN", "surface_cells_of_wire_and_partner": [7, 12], "angle_between_their_shortest_lattice_vectors_deg": 10.9, "wire_strain_percent": 0, "partner_principal_strains_percent": [-2.8, -2.8], "wire_thickness_A": 16.0, "partner_thickness_A": 9.5, "wire_atoms_in_a_full_layer": 21, "wire_atoms_added_at_the_interface": 0, "wires_outer_layers": [{"atoms": 21, "spacing_from_the_partners_first_layer_A": 2.79}], "pairs_across_the_interface": {"Ni-N": {"shortest_A": 3.99}, "Ni-Ti": {"shortest_A": 2.99, "within_3.41_A": {"pairs_per_nm2": 13.7, "mean_A": 3.09}}, "Si-N": {"shortest_A": 3.36}, "Si-Ti": {"shortest_A": 2.43, "within_3.25_A": {"pairs_per_nm2": 27.3, "mean_A": 2.75}}}, "a_layer_of_the_wire": "It has 3 planes, over which its values are means. The outermost plane is 2.09 Å from the partner's first layer.", "work_of_separation_J_m2": 3.46, "work_of_adhesion_against_a_perfect_face_J_m2": 3.46, "work_of_parting_one_layer_within_the_wire_J_m2": 2.17, "found_by": "learned potentials' searches over translations and the number of the wire's formula units, with the lowest forms relaxed in r²SCAN. The orientation and termination were chosen, and the interface was kept sharp."}, "in_the_perfect_crystal": [{"form": "interstitial", "r²SCAN": {"nearest_site_of_the_clean_cell_A": 1.33, "guest_to_neighbours_A": {"Si": [1.78, 1.85, 1.86], "Ni": [1.91]}, "guest_Voronoi_volume_A3": 10.0, "largest_move_of_the_host_A": 0.53, "guest_Bader_charge_e": -2.5}}], "at_the_interface": [{"form": "interstitial, 0.2 Å from the plane", "such_places_per_nm2": 3.41, "r²SCAN": {"nearest_site_of_the_clean_cell_A": 1.34, "guest_to_neighbours_A": {"Si": [1.79], "Ti": [1.96, 2.12, 2.16], "Ni": [1.98]}, "guest_Voronoi_volume_A3": 9.9, "largest_move_of_the_host_A": 0.55, "guest_Bader_charge_e": -2.04, "segregation_energy_eV": -2.39}}, {"form": "interstitial, 0.2 Å from the plane", "such_places_per_nm2": 3.41, "r²SCAN": {"nearest_site_of_the_clean_cell_A": 1.74, "guest_to_neighbours_A": {"Ni": [1.96], "Si": [1.97], "Ti": [2.05, 2.12, 2.14]}, "guest_Voronoi_volume_A3": 9.7, "largest_move_of_the_host_A": 0.3, "guest_Bader_charge_e": -1.85, "segregation_energy_eV": -2.21}}, {"form": "interstitial, 0.2 Å from the plane", "such_places_per_nm2": 3.41, "r²SCAN": {"nearest_site_of_the_clean_cell_A": 1.26, "guest_to_neighbours_A": {"Si": [1.83], "Ti": [2.0, 2.03, 2.29], "Ni": [2.01]}, "guest_Voronoi_volume_A3": 10.5, "largest_move_of_the_host_A": 0.75, "guest_Bader_charge_e": -1.97, "segregation_energy_eV": -2.08}}, {"form": "interstitial, 0.3 Å from the plane", "such_places_per_nm2": 1.14, "r²SCAN": {"nearest_site_of_the_clean_cell_A": 1.42, "guest_to_neighbours_A": {"Ni": [1.91], "Ti": [2.0, 2.15, 2.28], "Si": [2.02, 2.05]}, "guest_Voronoi_volume_A3": 9.4, "largest_move_of_the_host_A": 0.5, "guest_Bader_charge_e": -2.08, "segregation_energy_eV": -1.98}}, {"form": "interstitial, 0.7 Å from the plane", "such_places_per_nm2": 3.41, "r²SCAN": {"nearest_site_of_the_clean_cell_A": 1.3, "guest_to_neighbours_A": {"Si": [1.9, 2.0], "Ni": [2.16, 2.2], "Ti": [2.22, 2.27]}, "guest_Voronoi_volume_A3": 10.1, "largest_move_of_the_host_A": 0.75, "guest_Bader_charge_e": -2.01, "segregation_energy_eV": -1.87}}, {"form": "interstitial, 0.3 Å from the plane", "such_places_per_nm2": 3.41, "r²SCAN": {"nearest_site_of_the_clean_cell_A": 1.1, "guest_to_neighbours_A": {"Si": [1.87], "Ni": [2.01], "Ti": [2.05, 2.08, 2.37]}, "guest_Voronoi_volume_A3": 10.1, "largest_move_of_the_host_A": 1.0, "guest_Bader_charge_e": -1.9, "segregation_energy_eV": -1.84}}], "lowest_form": {"segregation_energy_eV": {"r²SCAN": -2.39, "PBEsol": -2.25, "RPBE": -2.16}, "agreement": "The methods agree on the sign. In r²SCAN, PBEsol and RPBE the interface binds the guest. They span 0.23 eV, or 10% of the largest."}, "cohesion": {"method": "The cell is parted between its two materials by 13 Å of vacuum, with a dipole correction, and relaxed. The change in the work of separation is the guest's energy on the faces less that in its lowest form at the interface (Rice and Wang's measure), so a positive one strengthens it and a negative one embrittles it. This is ideal brittle parting, with no plasticity, and it matters only as far as the guest gathers there. r²SCAN relaxed 3 of the potential's forms on the faces. The two materials stay joined at the cell's second interface.", "lab_check": "This sort missed its lab check, of the sign of a guest's effect on adhesion. With the guest in the lowest form that counted on either face, r²SCAN (in some cases r²SCAN+rVV10) had the right sign in 12 of 13 cases where it lowers a measured adhesion, and in 6 of 11 where it raises one (3 of 11 before we found values on oxides' faces unsound, and stopped counting them). With the guest kept on the wire's face those were 9 of 13 and 9 of 11. Most of the measurements are loose, and a bare face can be far more reactive than a real one.", "doubts": ["Some of these results are doubtful; see the notes after them."], "with_the_guest_on_the_face_of_the_wire": {"form": "added, 0.8 Å beyond the outermost plane of the face of NiSi2", "r²SCAN": {"guest_to_neighbours_A": {"Si": [1.96, 1.96, 1.96], "Ni": [2.01]}, "largest_move_of_the_host_A": 0.51, "guest_Bader_charge_e": -2.09, "change_in_work_function_eV": 0.21, "segregation_energy_eV": -1.34}, "change_in_work_of_separation_eV_per_guest": {"r²SCAN": 1.05, "PBEsol": 1.03, "RPBE": 0.99}, "at_this_coverage": {"r²SCAN": {"J_m2": 0.19, "percent_of_the_clean_work": 5.5}}, "agreement": "The methods agree on the sign. In r²SCAN, PBEsol and RPBE it raises the work of this parting, which isn't the easiest. They span 0.06 eV, or 6% of the largest."}, "with_the_guest_on_the_face_of_the_other_material": {"form": "added, 1.2 Å beyond the outermost plane of the face of TiN", "r²SCAN": {"guest_to_neighbours_A": {"Ti": [1.98, 1.98, 1.98]}, "largest_move_of_the_host_A": 0.1, "guest_Bader_charge_e": -1.56, "change_in_work_function_eV": 0.17, "segregation_energy_eV": -3.37}, "change_in_work_of_separation_eV_per_guest": {"r²SCAN": -0.98, "PBEsol": -0.9, "RPBE": -0.97}, "at_this_coverage": {"r²SCAN": {"J_m2": -0.18, "percent_of_the_clean_work": -5.2}}, "agreement": "The methods agree on the sign. In r²SCAN, PBEsol and RPBE it lowers the work of separation of the interface. They span 0.08 eV, or 8% of the largest."}, "notes_on_the_results": {"doubts": ["In r²SCAN, PBEsol and RPBE, on the faces, the cell without the guest is magnetic, and the guest can change its moments.", "The clean NiSi2 parts more easily within itself, so this isn't where the joint would break, and its own atoms may also gain by staying on the other face."]}}, "structure": {"about": "The lowest form at the interface, relaxed in r²SCAN, in Å, from the guest outwards. The interface is normal to z.", "cell": [[9.52, 3.298, 0.0], [-7.616, 6.596, 0.0], [0.0, 0.0, 25.485]], "atoms": "C 0.00 0.00 0.00; Si 1.35 -0.88 -0.79; Ti -1.21 0.96 1.22; Ni -0.82 0.52 -1.72; Ti 1.58 0.48 1.32; Ti -0.28 -1.73 1.25; Si -2.68 -0.38 -0.84; N 0.33 1.61 2.45; Si -0.89 2.72 -0.88; N -1.55 -0.64 2.49; N 1.26 -1.18 2.50; Si -0.83 -1.77 -2.35; Si 1.09 1.53 -2.46; Ni 3.00 0.38 -1.55; Ni 1.07 -2.93 -1.52; Ti 0.70 3.28 1.20; Ti 2.52 -2.30 1.30; Ti -3.17 -1.23 1.41; Ti 0.01 -0.08 3.71; Si 2.60 2.64 -0.84; Si -2.81 1.52 -2.40; Si -0.85 0.45 -3.97; Ni -2.67 -2.78 -1.39; N -2.53 2.12 2.44; N 3.17 1.04 2.52; Si -0.85 -4.05 -0.82; Si 3.00 -1.78 -2.43; N -0.61 -3.41 2.47; Ni 0.96 3.75 -1.80; Ti -2.25 3.76 1.19; Ti -4.10 1.53 1.35; Ti -0.95 2.67 3.65; Ti 4.42 -0.06 1.39; Ti 3.55 2.67 1.40; Ti 1.91 2.13 3.70; Ti -2.83 0.48 3.71; Ti 2.86 -0.63 3.71; Ti -1.88 -2.31 3.71; Ti 0.96 -2.84 3.71; Si 1.04 -2.87 -3.87; Si 3.03 0.47 -3.86; N -0.63 4.30 2.41; Ni -4.77 0.50 -1.42; N 2.25 3.79 2.46; N -4.39 -0.09 2.54; Ni -0.84 -1.77 -4.70; N 4.12 -1.75 2.46; Si 4.82 1.55 -0.73; Ni 1.08 1.53 -4.77; Si 5.05 -0.90 -0.82; N -1.24 1.03 4.97; N 1.58 0.46 4.97; N -0.29 -1.74 4.98; Si -4.56 2.73 -0.81; Si -2.82 -2.76 -3.77; Si 1.03 3.74 -4.03; Si 1.05 -0.65 -5.49; Ni -2.79 1.51 -4.72; Ni 2.92 -1.77 -4.73; N 0.64 3.21 4.97; Ni 4.88 -2.88 -1.81; N -3.13 -1.18 4.96; N 2.54 -2.28 4.98; Si -4.70 0.36 -3.78; Si -0.87 2.65 -5.44; Ti 0.97 4.85 3.68; Si -2.77 -0.68 -5.48; Ti -3.80 3.23 3.69; Ti 4.78 1.56 3.72; Ti 0.34 1.56 6.25; Ti -1.53 -0.64 6.25; N -5.37 2.67 2.49; Ti 1.29 -1.20 6.28; N 6.03 0.43 2.52; N -2.20 3.75 4.97; N -4.10 1.59 4.97; N 3.50 2.68 4.96; N 4.46 -0.11 4.96; Si 2.97 2.66 -5.49; Si -0.88 -3.93 -5.48; Ti -5.69 1.03 3.71; Ti 5.72 -1.21 3.68; Si 4.86 -2.85 -4.04; Ni 4.86 1.56 -4.77; Ti 3.18 1.01 6.20; Ti -2.52 2.12 6.25; Ti -0.60 -3.38 6.28; Si -6.59 1.52 -2.36; Si -0.87 -1.75 -7.02; Si 1.05 1.56 -7.05; Si 4.83 -0.62 -5.48; Si 6.76 -1.66 -2.43; Ti -6.94 2.15 1.26; Ti 7.30 -0.62 1.32; N 0.01 -0.09 7.51; Ti -4.42 -0.07 6.20; Ti -0.61 4.31 6.25; Ti 2.23 3.79 6.24; Si -4.68 2.61 -5.47; Ti 4.13 -1.76 6.24; Si -2.79 1.52 -7.02; Si 2.91 -1.76 -7.04; Ni 1.02 -0.63 -7.83; N -2.81 0.45 7.43; N 1.92 2.14 7.43; N -0.93 2.66 7.48; N 2.85 -0.62 7.47; N -1.88 -2.32 7.47; N 0.98 -2.84 7.55; Ni -6.57 1.56 -4.71; Ni -0.89 2.66 -7.75; Ni -2.76 -0.67 -7.83; Ni 6.75 -1.69 -4.74; Si -0.89 0.47 -8.58; Ti 6.06 0.45 6.19; Ti -5.38 2.67 6.28; Si 4.83 1.56 -7.05; Ti 1.56 0.51 8.62; Ni 2.93 2.68 -7.83; Ni -0.90 -3.95 -7.82; N -6.96 2.12 4.98; N 7.33 -0.66 4.96; Ti -1.27 1.03 8.73; Ti -0.34 -1.76 8.71; N 4.78 1.56 7.34; N 0.98 4.85 7.51; N -3.78 3.22 7.51; Si 1.02 -2.85 -8.52; Si 2.92 0.48 -8.61; Ti -3.18 -1.21 8.47; Ni 4.79 -0.65 -7.83; Ti 0.66 3.18 8.73; Ti 2.57 -2.23 8.71; Si 1.00 3.74 -8.58; N -5.66 1.03 7.47; N 5.72 -1.20 7.43; Ni -4.68 2.63 -7.82; Si -2.82 -2.86 -8.61; Ti 3.55 2.65 8.47; Ti 4.46 -0.05 8.47; Ti -4.04 1.58 8.62; Ti -2.17 3.78 8.73; Si -6.60 1.56 -7.03; Si -4.67 0.44 -8.61; Si 6.71 -1.72 -7.04; Si 1.00 -0.61 -10.14; Si 4.84 -2.85 -8.58; Si -0.91 2.66 -10.09; Si -2.80 -0.66 -10.15; Si 1.01 -0.80 10.73; Si 2.92 2.67 -10.16; Si -0.93 -3.95 -10.14; Ni -0.92 0.50 -10.90; Si -2.70 -0.56 10.75; Si -0.93 2.66 10.78; Ni 1.00 -2.84 -10.79; Si 4.79 -0.64 -10.15; Ti -6.91 2.08 8.71; Ti 7.30 -0.70 8.62; Ni 2.91 0.50 -10.95; Si -0.80 -3.82 10.73; Si 2.75 2.74 10.75; Si -4.69 2.64 -10.14; Ni 0.94 1.52 11.41; Ni 0.97 3.73 -10.90; Ni -2.85 -2.86 -10.95; Si -0.90 -1.74 -11.59; Si 4.78 -0.79 10.75; Ni -0.90 -1.71 11.66; Ni -2.85 1.62 11.41; Si 0.99 1.55 -11.74; Ni -4.68 0.43 -10.95; Si 2.89 -1.74 -11.59; Si -4.90 2.71 10.73; Ni 2.88 -1.77 11.66; Si -2.82 1.57 -11.74; Ni 4.84 -2.85 -10.90; Ni 4.78 1.56 11.21; Si -0.94 0.48 12.25; Si 2.88 0.48 12.16; Si 0.98 -2.84 12.38; Si -2.85 -2.84 12.16; Si 0.97 3.74 12.25; Si 4.80 1.56 -11.85; Si -4.72 0.45 12.16; Ni 6.75 -1.75 11.41; Si -6.62 1.56 -11.59; Si 4.81 -2.83 12.25; Ni -6.67 1.58 11.66; Si 6.71 -1.74 -11.74"}, "run_times": ["relaxations with the learned potential PET-MAD, which propose the guest's sites, 4 runs (96 to 189 atoms): 238 to 1,007 s each on 16 vCPUs (AMD EPYC).", "r²SCAN relaxation, 17 runs (96 to 190 atoms): 94 to 1,255 s each on 8 vCPUs (AMD EPYC, Intel Xeon).", "r²SCAN single point, with a search for lower electronic states, in the DFT code, 2 runs (96 to 97 atoms): 442 to 443 s each on 8 vCPUs (AMD EPYC).", "PBEsol stresses of the perfect crystal, for its lattice, in the DFT code (3 atoms): 6 s on 16 vCPUs (AMD EPYC).", "PBEsol single point, with a search for lower electronic states, in the DFT code, 2 runs (96 to 97 atoms): 231 to 305 s each on 8 vCPUs (AMD EPYC).", "RPBE stresses of the perfect crystal, for its lattice, in the DFT code (3 atoms): 6 s on 16 vCPUs (AMD EPYC).", "RPBE single point, with a search for lower electronic states, in the DFT code, 2 runs (96 to 97 atoms): 277 to 340 s each on 8 vCPUs (AMD EPYC).", "r²SCAN single point, with a search for lower electronic states, in the DFT code, 3 runs (189 to 190 atoms): 1,089 to 1,374 s each on 16 vCPUs (AMD EPYC).", "r²SCAN single point, with a search for lower electronic states, in the DFT code, 4 runs (190 atoms): 64 to 82 s each on one H100.", "PBEsol single point, with a search for lower electronic states, in the DFT code (190 atoms): 616 s on 16 vCPUs (AMD EPYC).", "PBEsol single point, with a search for lower electronic states, in the DFT code, 4 runs (189 to 190 atoms): 32 to 97 s each on one H200.", "RPBE single point, with a search for lower electronic states, in the DFT code (190 atoms): 616 s on 16 vCPUs (AMD EPYC).", "RPBE single point, with a search for lower electronic states, in the DFT code, 4 runs (189 to 190 atoms): 36 to 96 s each on one H200.", "r²SCAN relaxation, 5 runs (189 to 190 atoms): 30 to 42 s each on one H200.", "r²SCAN relaxation (189 atoms): 1,831 s on 16 vCPUs (AMD EPYC).", "r²SCAN single point, with a search for lower electronic states, in the DFT code, 3 runs (189 to 190 atoms): 142 to 219 s each on one H200."]}